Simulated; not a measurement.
{"formula": "KHg2GaBr4", "space_group": "Fddd", "property": "orbital make-up of the electronic states", "method": {"name": "r²SCAN+rVV10, with Löwdin's projections of the states", "program": "our DFT code", "known_error": "In our tests on 61 crystals, our DFT code and VASP agreed within 0.05 eV on a centre and 1 point on a share nine times in ten, but another choice of orbitals often changes a share by 10 to 60% of itself, and typically moves a centre by 0.1 eV, or by 0.3 for an early metal's d and 0.7 for a metal's p."}, "notes": ["Our DFT code projects the states on free atoms' orbitals, made orthogonal by Löwdin's method, and our own script averages over energy, so counts and shares are approximate.", "A shell's centre is the mean energy of the middle 80% of its filled states, over all its element's atoms, and its marks are the means around their 10% and 90% points. Its count includes its share of the bonds, so a formally empty shell has one too.", "Energies are from the valence-band top, and states are counted down to −17 eV. A shell may have gaps between its marks, so its centre is a mean and needn't be a level. Weight in a distant band can pull a mark far out, and the centre too.", "The shares of the highest filled and the lowest empty state are means over any states that are degenerate with them. Those within 0.3 eV can differ, since a flatter band nearby can outweigh that state.", "These states are calculated without spin–orbit coupling, which would split Br 4p and Hg 5d.", "The remaining notes are on the crystal's structure and ground state.", "The gap of a halide in r²SCAN+rVV10 is typically 25 to 35% too narrow, by our tests."], "caution": "Some of these results are doubtful; see the notes after them.", "structure": {"origin_choice": 2, "cell": {"a": 8.008, "b": 11.85, "c": 25.169}, "sites": [["K", "8a", 0.125, 0.125, 0.125], ["Hg", "16g", 0.125, 0.125, 0.2803], ["Ga", "8b", 0.125, 0.125, 0.625], ["Br", "32h", 0.0466, 0.2642, 0.8214]], "relaxed_in": "r²SCAN+rVV10", "starting_structure": "a calculated one from the Alexandria database"}, "values": {"filled_shells": {"K 3p": {"electrons_per_atom": 6.0, "centre_eV": -12.97, "lower_mark_eV": -13.1, "upper_mark_eV": -12.9}, "Hg 5d": {"electrons_per_atom": 10.0, "centre_eV": -4.38, "lower_mark_eV": -4.5, "upper_mark_eV": -4.3}, "Ga 4s": {"electrons_per_atom": 0.9, "centre_eV": -7.73, "lower_mark_eV": -14.9, "upper_mark_eV": -5.9}, "Ga 4p": {"electrons_per_atom": 1.7, "centre_eV": null, "lower_mark_eV": null, "upper_mark_eV": -2.6}, "Br 4p": {"electrons_per_atom": 5.4, "centre_eV": -2.0, "lower_mark_eV": -4.0, "upper_mark_eV": -0.9}}, "shares_within_0.3_eV_of_the_valence_band_top_percent": {"Br 4p": 16, "the rest": 83}, "shares_within_0.3_eV_of_the_conduction_band_bottom_percent": {"Br 4p": 17, "Ga 4s": 15, "Ga 4p": 1, "the rest": 67}, "shares_of_the_highest_filled_state_percent": {"Br 4p": 21, "the rest": 78}, "shares_of_the_lowest_empty_state_percent": {"Br 4p": 19, "Ga 4s": 16, "Ga 4p": 3, "the rest": 62}}, "ground_state": {"method": "r²SCAN+rVV10", "program": "our DFT code", "energy_above_hull_meV_per_atom": 152, "magnetic_order": "none"}, "notes_on_the_results": {"notes": ["Part of Ga 4p lies far down, among the s bands, which pull its lower mark down to −14.7 eV, and can pull its centre too, which comes out at −6.54 eV, so neither is given as a value.", "The highest energy at which K 3p holds most of the states is −12.87 eV, and the next band begins 6.65 eV above that.", "The rest of the states lies in shells that aren't named, such as most elements' outer s, or in no orbital, as between the atoms. At the valence-band top and conduction-band bottom it is so large that the named shells are a poor description. Most metals' empty p shells aren't projected on, so their neighbours' counts and shares take in part of that weight."]}, "run_times": {"this_property": ["Our DFT code, r²SCAN+rVV10 single point with density of states (16 atoms, 4×4×4 k-mesh, 9×9×9 k-mesh for the density of states): 91 s on 16 vCPUs (Intel Xeon)."]}}